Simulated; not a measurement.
{"formula": "ZnInGaO4", "crystal": "ordered InGaZnO4", "space_group": "R3m", "property": "how much a point defect lowers the lattice thermal conductivity", "of": {"defect": "Ir on In's site", "site": "3a (0, 0, 0.2153)", "charge": 0, "unpaired_electrons": 0, "guest's_distance_from_that_site_in_r²SCAN_Å": 0.0, "masses_amu": {"Ir": 192.2, "In": 114.8}, "1e20_per_cm3_as_percent_of_the_atoms": 0.12}, "series": ["Defects on In's site in ordered InGaZnO4, at a charge of 0, as scatterers of heat", "Ir on In's site in ordered InGaZnO4, at each charge, as a scatterer of heat", "Ir on In's site in different crystals, at a charge of 0, as a scatterer of heat"], "method": {"programs": "VASP 6.6.1 for the forces, phono3py 4.13 for three-phonon scattering and the Boltzmann equation, FourPhonon 1.3 for four-phonon scattering, and our own scripts for the sum over the three lowest branches, isotope scattering (by Tamura's formula), relaxations, force constants and T-matrix", "steps": ["The defect's spin and starting structure were taken from a separate search of ours in VASP, among several structures. By that search's energies in r²SCAN, set against HSE06's band edges, this is its stable charge for Fermi levels from 1.95 to 3.03 eV above the valence-band top, in a gap of 3.03 eV.", "It was relaxed in r²SCAN in supercells of 63 and 175 sites, and from r²SCAN's structure in HSE06 and in PBEsol in 63, each at that method's own lattice constants. Its distances and stretching constants are given for the large supercell in r²SCAN, and for the small one in the other two.", "In each of those, force constants were calculated for the guest and its first neighbours, and for any far-moved or spin-bearing atoms and their neighbours, by moves of ±0.02 Å, with symmetry used for equivalent atoms. In r²SCAN's small supercell that was done for the nearest 14 atoms, out to about the second neighbours, and every method takes the outer ones' part from there. HSE06 and PBEsol take the change from the small supercell to the large one from r²SCAN. Further out, to about 9 Å, the change in the force constants comes from the defect's strain and the pure crystal's third-order constants.", "Each phonon's rate of scattering is the T-matrix's, which holds to all orders for one defect in an endless crystal (after Mingo and others, 2010). It's averaged over the defect's orientations, multiplied by the concentration, and added to the phonon's other rates. A rate that is given for a frequency is a weighted mean over the phonons within about 12% of it, each scaled to it as the fourth power (or within about 20% and as the square, for the pure crystal's). So near a sharp resonance it can be far from the rate at that very frequency. Mass and bonds interfere, so their separate parts don't add up to the whole. A resonance here is a frequency at which one scattering channel's phase shift rises through an odd multiple of π/2, where that channel scatters as strongly as it can. It may be sharp or very broad, and is counted only if the shift goes on by at least 0.1π before it falls back. The shifts are found with the crystal's spectrum smoothed over about 0.2% of its highest frequency, so a resonance that needs a sharper feature of that spectrum, such as a flat band's edge, isn't counted. In 200 tests on coarser grids of frequencies and wavevectors, 96% gave the same result within 3%. In the others the lowest resonance moved by up to 60%, or was found on only one grid.", "The pure crystal was relaxed in each method, at 0 K and with no thermal expansion. HSE06's was relaxed in r²SCAN with the hybrid's change in the forces and stress added, as found in a supercell of 63 atoms.", "Its harmonic force constants come from moving each atom by ±0.02 Å, in r²SCAN in a supercell of 224 atoms. HSE06's and PBEsol's are those, plus the method's own difference from r²SCAN in 63 atoms. Each supercell has one k-point, away from Γ, and a cutoff of 420 eV. The dipoles' long-range part has VASP's Born charges in PBEsol, and the electronic permittivity in r²SCAN from our DFT code. It's multiplied by 1.07 in HSE06 and 0.89 in PBEsol, as fitted to their distant force constants.", "Its third- and fourth-order constants were fitted to the forces in small, randomly shaken supercells, in r²SCAN and in PBEsol. HSE06 has no fit of its own. It takes r²SCAN's, with the third order multiplied by 0.97, the ratio of the two methods' cubic forces in one shaken supercell.", "The conductivity is the lattice's alone, with three-phonon, four-phonon and natural isotope scattering, and is a mean over directions unless one is named. Relaxation times were summed over a mesh of 4,761 wavevectors, except in the three lowest branches, which our own script summed over 6,000 distinct ones that crowd towards Γ. There the three- and four-phonon rates are interpolated, with the three-phonon ones near Γ calculated on meshes two and four times as fine. For longer waves than were calculated, both are taken to fall as the square of the frequency. What the full solution of the Boltzmann equation adds to the relaxation times' result was taken from a mesh of 729 wavevectors, and the tunnelling between branches was added."], "known_error": "This method missed our pass mark against measurements at 300 K. For 11 impurities that give few free carriers, r²SCAN's added thermal resistivity is typically off by a factor of 1.6, either way, where the mark was 1.5. The worst three are off by 2.5 to 3, and the conductivity itself typically by 22%. Of 21 pairs of their samples that differ clearly, 15 are in the right order. A twelfth impurity gave no result. No oxide is in that check. The change in the force constants is cut off beyond the nearest atoms, in every method alike. Against r²SCAN's own forces for a frozen sound wave, on ten dopants, that put the bonds' part of the scattering off by about 10% in the middle of the acoustic band, and by a typical factor of 1.5 (2.7 at worst) at the lowest frequencies tested, either way. Against published calculations of 12 defects, r²SCAN's added resistivity is within 40% for nine. For three shallow dopants it's about two to four times smaller than theirs, which we haven't explained."}, "results": {"r²SCAN": {"mean_conductivity_at_300_K_W_per_m_K": {"pure": 24.6, "1e17 per cm³": 24.6, "1e18 per cm³": 24.6, "1e19 per cm³": 24.5, "1e20 per cm³": 23.4, "1e21 per cm³": 18.0}, "defects_per_cm3_that_lower_it_by": {"a tenth": 2.3e+20, "half": "over 1e21"}, "with_1e20_defects_per_cm3": {"fall_at_300_K_percent": 5.0, "added_thermal_resistivity_at_300_K_m_K_per_kW": 2.1, "conductivity_at_300_K_with_part_of_the_scattering_W_per_m_K": {"the change of mass alone": 22.5, "the change of the bonds alone": 23.6}, "other_conductivities_W_per_m_K": {"across c, at 300 K": {"pure": 27.8, "with_defects": 26.3}, "along c, at 300 K": {"pure": 18.2, "with_defects": 17.6}, "at 200 K": {"pure": 43.5, "with_defects": 39.9}, "at 400 K": {"pure": 17.2, "with_defects": 16.6}, "at 600 K": {"pure": 10.6, "with_defects": 10.4}, "with boundaries that limit free paths to 20 nm, at 300 K": {"pure": 5.76, "with_defects": 5.54}, "with boundaries that limit free paths to 100 nm, at 300 K": {"pure": 10.4, "with_defects": 9.83}, "with boundaries that limit free paths to 1000 nm, at 300 K": {"pure": 17.0, "with_defects": 15.9}}, "below_which_half_of_the_heat_is_carried_by_relaxation_times_at_300_K": {"frequency_THz": {"pure": 1.7}, "free_path_nm": {"pure": 180}}, "mean_scattering_rates_of_phonons_at_300_K_per_ns": {"0.5 THz": {"by_the_defects": 0.01, "by_their_mass_alone": 0.0075, "by_their_bonds_alone": 0.0036, "in_the_pure_crystal": 1.8}, "1 THz": {"by_the_defects": 0.15, "by_their_mass_alone": 0.13, "by_their_bonds_alone": 0.054, "in_the_pure_crystal": 8.0}, "1.5 THz": {"by_the_defects": 0.61, "by_their_mass_alone": 0.9, "by_their_bonds_alone": 0.28, "in_the_pure_crystal": 21}, "2 THz": {"by_the_defects": 1.3, "by_their_mass_alone": 8.8, "by_their_bonds_alone": 0.95, "in_the_pure_crystal": 37}, "3 THz": {"by_the_defects": 29, "by_their_mass_alone": 16, "by_their_bonds_alone": 29, "in_the_pure_crystal": 130}, "4 THz": {"by_the_defects": 20, "by_their_mass_alone": 31, "by_their_bonds_alone": 31, "in_the_pure_crystal": 170}}}, "lowest_resonance": {"frequency_THz": 3.6}, "the_guest's_neighbours": [{"to": "6 O", "distance_Å": 2.1, "stretching_constant_eV_per_Å2": 7.6}], "In's_neighbours_in_the_pure_crystal": [{"to": "6 O", "distance_Å": 2.19, "stretching_constant_eV_per_Å2": 4.3}], "principal_stiffnesses_against_moving_that_atom_alone_eV_per_Å2": {"Ir": [29.6, 36.0, 36.0], "In in the pure crystal": [10.3, 19.5, 19.5]}}, "HSE06": {"mean_conductivity_at_300_K_W_per_m_K": {"pure": 25.5, "1e17 per cm³": 25.5, "1e18 per cm³": 25.5, "1e19 per cm³": 25.3, "1e20 per cm³": 24.3, "1e21 per cm³": 18.7}, "defects_per_cm3_that_lower_it_by": {"a tenth": 2.4e+20, "half": "over 1e21"}, "with_1e20_defects_per_cm3": {"fall_at_300_K_percent": 4.8, "added_thermal_resistivity_at_300_K_m_K_per_kW": 2.0, "conductivity_at_300_K_with_part_of_the_scattering_W_per_m_K": {"the change of mass alone": 23.2, "the change of the bonds alone": 24.4}, "other_conductivities_W_per_m_K": {"across c, at 300 K": {"pure": 28.7, "with_defects": 27.2}, "along c, at 300 K": {"pure": 19.1, "with_defects": 18.4}, "at 200 K": {"pure": 44.8, "with_defects": 41.2}, "at 400 K": {"pure": 17.8, "with_defects": 17.2}, "at 600 K": {"pure": 11.0, "with_defects": 10.8}, "with boundaries that limit free paths to 20 nm, at 300 K": {"pure": 5.88, "with_defects": 5.67}, "with boundaries that limit free paths to 100 nm, at 300 K": {"pure": 10.7, "with_defects": 10.1}, "with boundaries that limit free paths to 1000 nm, at 300 K": {"pure": 17.4, "with_defects": 16.4}}, "below_which_half_of_the_heat_is_carried_by_relaxation_times_at_300_K": {"frequency_THz": {"pure": 1.7}, "free_path_nm": {"pure": 180}}, "mean_scattering_rates_of_phonons_at_300_K_per_ns": {"0.5 THz": {"by_the_defects": 0.01, "by_their_mass_alone": 0.007, "by_their_bonds_alone": 0.0039, "in_the_pure_crystal": 1.7}, "1 THz": {"by_the_defects": 0.14, "by_their_mass_alone": 0.13, "by_their_bonds_alone": 0.057, "in_the_pure_crystal": 8.2}, "1.5 THz": {"by_the_defects": 0.62, "by_their_mass_alone": 0.87, "by_their_bonds_alone": 0.28, "in_the_pure_crystal": 20}, "2 THz": {"by_the_defects": 1.3, "by_their_mass_alone": 6.5, "by_their_bonds_alone": 0.88, "in_the_pure_crystal": 35}, "3 THz": {"by_the_defects": 32, "by_their_mass_alone": 16, "by_their_bonds_alone": 32, "in_the_pure_crystal": 120}, "4 THz": {"by_the_defects": 21, "by_their_mass_alone": 32, "by_their_bonds_alone": 27, "in_the_pure_crystal": 170}}}, "lowest_resonance": {"frequency_THz": 3.8}, "the_guest's_neighbours": [{"to": "6 O", "distance_Å": 2.09, "stretching_constant_eV_per_Å2": 7.7}], "In's_neighbours_in_the_pure_crystal": [{"to": "6 O", "distance_Å": 2.19, "stretching_constant_eV_per_Å2": 4.1}], "principal_stiffnesses_against_moving_that_atom_alone_eV_per_Å2": {"Ir": [31.2, 37.4, 37.4], "In in the pure crystal": [10.3, 19.5, 19.5]}}, "PBEsol": {"mean_conductivity_at_300_K_W_per_m_K": {"pure": 23.3, "1e17 per cm³": 23.3, "1e18 per cm³": 23.3, "1e19 per cm³": 23.2, "1e20 per cm³": 22.1, "1e21 per cm³": 16.6}, "defects_per_cm3_that_lower_it_by": {"a tenth": 2.1e+20, "half": "over 1e21"}, "with_1e20_defects_per_cm3": {"fall_at_300_K_percent": 5.4, "added_thermal_resistivity_at_300_K_m_K_per_kW": 2.5, "conductivity_at_300_K_with_part_of_the_scattering_W_per_m_K": {"the change of mass alone": 21.3, "the change of the bonds alone": 22.1}, "other_conductivities_W_per_m_K": {"across c, at 300 K": {"pure": 26.2, "with_defects": 24.7}, "along c, at 300 K": {"pure": 17.5, "with_defects": 16.8}, "at 200 K": {"pure": 41.0, "with_defects": 37.4}, "at 400 K": {"pure": 16.3, "with_defects": 15.7}, "at 600 K": {"pure": 10.2, "with_defects": 9.94}, "with boundaries that limit free paths to 20 nm, at 300 K": {"pure": 5.48, "with_defects": 5.24}, "with boundaries that limit free paths to 100 nm, at 300 K": {"pure": 9.81, "with_defects": 9.23}, "with boundaries that limit free paths to 1000 nm, at 300 K": {"pure": 16.0, "with_defects": 15.0}}, "below_which_half_of_the_heat_is_carried_by_relaxation_times_at_300_K": {"frequency_THz": {"pure": 1.6}, "free_path_nm": {"pure": 190}}, "mean_scattering_rates_of_phonons_at_300_K_per_ns": {"0.5 THz": {"by_the_defects": 0.014, "by_their_mass_alone": 0.0082, "by_their_bonds_alone": 0.0068, "in_the_pure_crystal": 1.9}, "1 THz": {"by_the_defects": 0.19, "by_their_mass_alone": 0.15, "by_their_bonds_alone": 0.098, "in_the_pure_crystal": 8.4}, "1.5 THz": {"by_the_defects": 0.75, "by_their_mass_alone": 1.0, "by_their_bonds_alone": 0.51, "in_the_pure_crystal": 22}, "2 THz": {"by_the_defects": 1.9, "by_their_mass_alone": 16, "by_their_bonds_alone": 1.6, "in_the_pure_crystal": 40}, "3 THz": {"by_the_defects": 19, "by_their_mass_alone": 18, "by_their_bonds_alone": 19, "in_the_pure_crystal": 120}, "4 THz": {"by_the_defects": 25, "by_their_mass_alone": 23, "by_their_bonds_alone": 38, "in_the_pure_crystal": 190}}}, "lowest_resonance": {"frequency_THz": 3.6}, "the_guest's_neighbours": [{"to": "6 O", "distance_Å": 2.07, "stretching_constant_eV_per_Å2": 8.0}], "In's_neighbours_in_the_pure_crystal": [{"to": "6 O", "distance_Å": 2.19, "stretching_constant_eV_per_Å2": 4.1}], "principal_stiffnesses_against_moving_that_atom_alone_eV_per_Å2": {"Ir": [31.2, 38.1, 38.1], "In in the pure crystal": [9.7, 18.4, 18.4]}}}, "agreement": "At 300 K, 1e20 of these defects per cm³ lower the mean conductivity by 5% in r²SCAN, 4.8% in HSE06 and 5.4% in PBEsol. So the methods roughly agree on the added resistivity, whose largest value is 1.25 times the smallest. Beside that of the In that it replaces, the guest's mean stiffness is 107% higher in r²SCAN, 115% higher in HSE06 and 131% higher in PBEsol. In every method the change of mass alone scatters more than that of the bonds. The lowest resonance is at 3.6 THz in r²SCAN, 3.8 THz in HSE06 and 3.6 THz in PBEsol.", "structure": {"host": {"cell_in_Å": {"r²SCAN": {"a": 3.317, "c": 25.809}, "HSE06": {"a": 3.313, "c": 25.837}, "PBEsol": {"a": 3.317, "c": 25.791}}, "sites_in_r²SCAN": [["Zn", "3a", 0.0, 0.0, -0.0004], ["In", "3a", 0.0, 0.0, 0.2153], ["Ga", "3a", 0.0, 0.0, 0.4313], ["O", "3a", 0.0, 0.0, 0.0973], ["O", "3a", 0.0, 0.0, 0.3548], ["O", "3a", 0.0, 0.0, 0.507], ["O", "3a", 0.0, 0.0, 0.9232]], "starting_structure": "a calculated one from the Materials Project"}, "the_guest's_place_in_r²SCAN_as_fractions_of_the_cell": [0.0, 0.0, 0.215], "nearby_atoms_in_r²SCAN_in_Å_from_the_guest_with_x_along_a_and_y_in_the_plane_of_a_and_b": [["Ir", 0.0, 0.0, 0.0], ["O", -1.57, -0.91, -1.04], ["O", 0.0, 1.82, -1.04], ["O", 1.57, -0.91, -1.04], ["O", -1.59, 0.92, 1.02], ["O", 0.0, -1.83, 1.02], ["O", 1.59, 0.92, 1.02], ["O", 0.0, 0.0, -3.13], ["In", 1.65, -2.86, -0.01], ["In", 1.65, 2.86, -0.01], ["In", -1.65, 2.86, -0.01], ["In", 3.3, 0.0, -0.01], ["In", -3.3, 0.0, -0.01], ["In", -1.65, -2.86, -0.01]]}, "notes": {"on all the methods": ["These values are for this defect alone, spread at random, with no clusters or precipitates. The higher concentrations may be far more than the crystal can dissolve.", "Spin–orbit coupling is left out.", "In r²SCAN, the added resistivity at 1e20 per cm³ changes by under 0.1% without the finest mesh of wavevectors, by relaxation times, and by 4.6% if the second neighbours' own force constants come from the strain alone.", "The real material's atoms are disordered, which scatters phonons strongly. This ordered model conducts much better, so a defect lowers its conductivity by a larger share.", "The pure crystal's own force constants and scattering rates were calculated once beforehand, in 1,491 core-hours, which the runs below leave out."]}, "run_times": ["r²SCAN relaxation in VASP (63 atoms): 830 s on 16 vCPUs (AMD EPYC).", "r²SCAN force constants in VASP (63 atoms): 2,999 s on 16 vCPUs (Intel Xeon).", "the change in the force constants, and the supercell's stability, 4 runs: 2 s each on 4 vCPUs (AMD EPYC).", "r²SCAN relaxation in VASP (175 atoms): 1,263 s on 32 vCPUs (Intel Xeon).", "r²SCAN force constants in VASP, 3 runs (175 atoms): 2,228 to 3,607 s each on 32 vCPUs (AMD EPYC).", "the T-matrix, and the Boltzmann equation in phono3py, 3 runs: 190 to 247 s each on 16 vCPUs (AMD EPYC, Intel Xeon).", "the scattering's phase shifts, for any resonances, 3 runs: 72 to 102 s each on 16 vCPUs (AMD EPYC, Intel Xeon).", "HSE06 relaxation in VASP (63 atoms): 1,085 s on 16 vCPUs (AMD EPYC).", "HSE06 force constants in VASP, 3 runs (63 atoms): 1,892 to 2,450 s each on 16 vCPUs (AMD EPYC).", "PBEsol relaxation in VASP (63 atoms): 269 s on 16 vCPUs (AMD EPYC).", "PBEsol force constants in VASP (63 atoms): 1,103 s on 16 vCPUs (AMD EPYC)."]}